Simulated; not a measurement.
{"formula": "Ba2Cu(PO4)2", "space_group": "C2/m", "property": "refractive index and optical absorption", "method": {"name": "r²SCAN by independent particles, moved to HSE06's gap, without excitons, local fields, phonons or spin–orbit coupling", "program": "dft", "known_error": "We have no test on magnets, and in our tests on 54 other crystals with direct gaps over 1.2 eV, it missed the refractive index measured below the gap by 3% on average."}, "notes": ["The onsets share the error of HSE06's gap. In our tests on nine magnetic oxides of copper, HSE06's gap was always wider than the measured one, by 1.4 eV on average.", "The remaining notes are on the crystal's structure and ground state.", "r²SCAN can choose the wrong magnetic order, or give one to a crystal that really has none."], "caution": "Some of these results are doubtful; see the notes after them.", "structure": {"cell": {"a": 12.2, "b": 5.144, "c": 6.895, "beta": 105.63}, "sites": [["Ba", "4i", 0.3262, 0, 0.2853], ["Cu", "2a", 0, 0, 0], ["P", "4i", 0.3673, 0, 0.7985], ["O", "4i", 0.2455, 0, 0.6582], ["O", "4i", 0.4538, 0, 0.6767], ["O", "8j", 0.1216, 0.2559, 0.0626]], "relaxed_in": "r²SCAN", "starting_structure": "a calculated one from the Materials Project"}, "values": {"refractive_index_at_long_wavelengths": 1.63, "electronic_permittivity": 2.67, "refractive_index_at_589_nm": 1.65, "refractive_index_at_589_nm_by_polarisation": {"at 11° from c": 1.61, "at 27° from a": 1.66, "along b": 1.69}, "birefringence_at_long_wavelengths": 0.069, "birefringence_at_589_nm": 0.085, "abbe_number": 44, "onset_of_direct_absorption_at_1_per_μm_eV": 4.21, "onset_above_band_gap_eV": 0.05, "onset_of_direct_absorption_at_10_per_μm_eV": 4.21, "direct_absorption_at_589_nm_per_μm": 0, "efficiency_of_an_ideal_solar_cell_0.5_μm_thick_by_direct_absorption_percent": 0.0}, "ground_state": {"method": "r²SCAN", "program": "dft", "energy_above_hull_meV_per_atom": 0, "magnetic_order": "antiferromagnetic"}, "notes_on_the_results": {"notes": ["Every transition is moved up by 2.27 eV, which makes the least direct gap 4.21 eV, as in HSE06. The band gap in HSE06 is 4.15 eV, and without phonons nothing is absorbed between the two.", "The transition across r²SCAN's least direct gap is weak: its Kane energy 2|p|²/m is 0.19 eV, as a mean over polarisations. No transition at that point up to 3.0 eV higher has a mean Kane energy of 1 eV. But absorption is strong just above that gap, so the transition across the least direct gap doesn't describe the edge.", "Some polarisation reaches 1 per μm at 4.21 eV, but from 4.36 to 4.72 eV none does, and only at 8.12 eV do they all.", "Up to 11 eV, the mean ε₂, smoothed, has peaks of 1.3 at 5.2 eV, 0.68 at 6.4 eV, 0.53 at 7.1 eV and 0.35 at 7.5 eV.", "The shift exceeds the gap that it corrects, so the strength of the absorption near the edge is uncertain. Where that absorption is strong, the index is uncertain too, even at long wavelengths. In a magnet one shift for all transitions is crude, and those within an ion's own shell, which colour many such crystals, are missing.", "A weaker band lies below the main absorption, and the onset at 1 per μm may be either's.", "The remaining notes are on the crystal's structure and ground state.", "Without a U, the gap in r²SCAN of a compound with moments on an open d shell can be several times too narrow."]}, "run_times": {"this_property": ["HSE06 single point with band energies (26 atoms, 18 k-points, bands at 5 k-points, spin-polarised): 12 min on 16 vCPUs (AMD EPYC).", "r²SCAN single point with independent-particle optics, 2 runs (26 atoms, 120 k-points, spin-polarised): 38 s (1 k-point for the optics, 59 empty bands) and 30 min (106 empty bands) on 16 vCPUs (AMD EPYC).", "Together these used 11 vCPU-hours."]}}